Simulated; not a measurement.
{"formula": "Ba2Sn", "space_group": "Pnma", "property": "point defect", "of": {"defect": "C on Sn's site"}, "method": {"name": "r²SCAN supercell at one k-point, searched from several starting structures in PBEsol, corrected for its size, and set against HSE06's band edges", "program": "VASP 6.6.1, with our DFT code for the band edges and the permittivity, and pydefect 0.10.1 for the correction"}, "notes": ["Charges from +4 to −2 were calculated, in a supercell of 48 atoms whose images lie 13.8 Å apart. There, at one mean-value k-point, away from Γ, VASP relaxed 27 defect structures with PBEsol, and then, with r²SCAN, the best at each charge that the defect held. A relaxation stops, often at its first step in the second functional, once it is predicted to gain under 4 meV more in the first or 8 meV in the second, and that gain is counted. One that runs out of steps may have up to 50 meV left. The size correction (after Kumagai and Oba) uses a static permittivity of 23 to 30 by axis, from our DFT code's perturbation theory with r²SCAN. That functional gives this crystal a direct gap of only 0.25 eV, so the permittivity is a rough one, from a coarse k-mesh that avoids the points of high symmetry."], "caution": "Some of these results are doubtful; see the notes after them.", "values": {"host_band_gap_eV": 0.36, "stable_charges": [2, 1, 0], "transition_levels": [{"charges": "+2/+1", "above_valence_band_eV": 0.12, "below_conduction_band_eV": 0.25}, {"charges": "+1/0", "above_valence_band_eV": 0.15, "below_conduction_band_eV": 0.22}], "formation_energy_with_fermi_level_at_valence_band_top_eV": {"+3": 2.94, "+2": 2.31, "+1": 2.43, "0": 2.58, "-1": 3.0}, "formation_energy_with_fermi_level_in_mid_gap_eV": 2.58, "growth_for_these_energies": {"favours_the_defect": "most", "chemical_potentials_from_elements_at_0_K_eV": {"C": -0.23, "Sn": -2.31}, "in_equilibrium_with": ["elemental Ba", "solid Ba₂C₃ from our own calculations"]}, "unpaired_electrons": {"+2": 2, "+1": null, "0": 0}}, "structure": {"cell": {"a": 8.816, "b": 5.672, "c": 10.656}, "sites": [["Ba", "4c", 0.0202, 0.25, 0.178], ["Ba", "4c", 0.1533, 0.25, 0.5795], ["Sn", "4c", 0.2491, 0.25, 0.8975]], "relaxed_in": "r²SCAN", "starting_structure": "a calculated one from the Materials Project"}, "ground_state": {"method": "r²SCAN", "program": "our DFT code", "energy_above_hull_meV_per_atom": 0, "magnetic_order": "none"}, "notes_on_the_results": {"notes": ["Aligned by the mean electrostatic potential, HSE06's valence-band top lies 0.15 eV below r²SCAN's, and its conduction-band bottom 0.01 eV below r²SCAN's, whose gap is 0.22 eV with the supercell's settings. These values leave out spin–orbit coupling, which hardly changes the ground state's gap. Unless it is said below, a deep level stays put while those edges move, so its depth changes by that edge's shift.", "No negative state was found to be stable in the gap (though the crossing (0/−1) lies only 0.06 eV inside the conduction band).", "At a charge of 0, it has 1 Sn at 2.23 Å and 4 Ba at 2.71 to 3.35 Å, where Sn had 9 Ba at 3.49 to 4.20 Å (of which 5 Ba are now 5.92 to 6.28 Å away), and lies 3.8 Å off the site. At a charge of +1, with one unpaired electron and 63% of the atoms' spin on one C and four Ba, it has 1 Sn at 2.23 Å and 4 Ba at 2.74 to 3.43 Å, where Sn had 9 Ba at 3.49 to 4.20 Å (of which 5 Ba are now 5.92 to 6.17 Å away), and lies 3.8 Å off the site. At a charge of +2, with two unpaired electrons and 44% of the atoms' spin on one C, it has 1 Sn at 2.21 Å and 4 Ba at 2.81 to 3.36 Å, where Sn had 9 Ba at 3.49 to 4.20 Å (of which 5 Ba are now 5.90 to 6.16 Å away), and lies 3.8 Å off the site.", "The spin isn't settled, since with three unpaired electrons the charge of +1 lies only about 0.09 eV higher than with one. That near the valence-band top, and at so high a charge, (+2/+1) may not lie in the gap at all, given the error of the correction for the cell's size.", "With the Fermi level at the valence-band top, the formation energy is 3.73 eV at a charge of +4. By these runs that charge is never stable, and in a larger cell the defect may not keep it.", "At a charge of +3, where it isn't stable, the last carriers may be the band's own, which only so small a cell holds near the defect. The level (+2/+1) lies inside r²SCAN's own valence band, and would leave the gap if it moved with that edge to HSE06's. The level (+1/0) lies inside r²SCAN's own valence band, and would leave the gap if it moved with that edge to HSE06's. The charge +1 is stable by only 0.02 eV, which is within this method's error, so it may not be stable at all. Each charge's spin was chosen at a k-point that splits degenerate levels, and in PBEsol unless another came close there, so a higher one may be the true one. At a charge of 0, +1 and +2 it has moved so far that it is really an interstitial beside a vacancy. An electron that might trap itself beside it wasn't sought. Only the nearest neighbours are listed, so longer bonds may be left out.", "The remaining notes are on the crystal's structure and ground state.", "In r²SCAN, a gap as narrow as this crystal's is often half the real one, or less."], "on_the_method": {"known_error": "This sort of defect wasn't checked systematically, but donors' levels deeper than 0.1 eV were 0.4 eV from measured ones on average, and anion vacancies' 0.6 eV; formation energies were 0.5 eV off for Schottky and Frenkel pairs, nearly all in halides, and a like calculation of neutral oxygen vacancies was 0.8 eV off."}}, "run_times": {"this_property": ["Our DFT code, r²SCAN single point, 2 runs (12 atoms): 11 s (24 k-points) and 22 s (90 k-points) on 4 vCPUs (AMD EPYC).", "Our DFT code, HSE06 single point with band energies, 2 runs (12 atoms, 45 k-points): 2.4 min (bands at 3 k-points) and 3.1 min (bands at 7 k-points) on 32 vCPUs (AMD EPYC).", "Our DFT code, r²SCAN single point with band energies (12 atoms, 54 k-points, bands at 4 k-points): 16 s on 4 vCPUs (AMD EPYC).", "Our DFT code, r²SCAN DFPT permittivity and Born charges with their ground state (12 atoms, 16 k-points): 3.3 min on 16 vCPUs (AMD EPYC).", "Our DFT code, r²SCAN DFPT Γ-point phonons with their ground state (12 atoms, 16 k-points): 5.2 min on 16 vCPUs (AMD EPYC).", "pydefect, finite-size charge corrections, 30 runs: 2 to 3 s each on 4 vCPUs, summing to 65 s.", "Its runs, timed or not, include those on the perfect crystal, and any on an element, but not those behind its hull of competing phases."]}}